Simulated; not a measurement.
{"formula": "TaRhSn", "space_group": "F-43m", "property": "electronic permittivity and Born charges", "method": {"name": "HSE06 perturbation theory, with the ions held, on the structure from r²SCAN", "program": "dft", "known_error": "In our tests of HSE06 on 19 crystals without moments, the electronic permittivity was typically 2% from the measured one, and at worst 35% too low."}, "notes": ["The indices and the reflectance, at normal incidence, hold well below the gap and above the vibrations, and the polarisability is by Clausius and Mossotti's relation.", "The structure's stability wasn't tested in HSE06.", "The values leave out spin–orbit coupling.", "The remaining notes are on the crystal's structure and ground state.", "In an intermetallic compound, boride, carbide or silicide of a transition metal, the gap in r²SCAN can be too wide as well as too narrow.", "With spin–orbit coupling a gap in r²SCAN is usually too narrow, so it needn't be nearer the real one than the gap without."], "caution": "Some of these results are doubtful; see the notes after them.", "structure": {"cell": {"a": 6.155}, "sites": [["Ta", "4a", 0, 0, 0], ["Rh", "4c", 0.25, 0.25, 0.25], ["Sn", "4b", 0.5, 0.5, 0.5]], "relaxed_in": "r²SCAN", "starting_structure": "a calculated one from the Materials Project"}, "values": {"electronic_permittivity": 17.0, "refractive_index": 4.13, "principal_refractive_indices": [4.127, 4.127, 4.127], "birefringence": 0.0, "reflectance_below_the_gap": 0.372, "electronic_polarisability_Å3_per_formula_unit": 11.7, "electronic_permittivity_tensor": [[17.0, 0, 0], [0, 17.0, 0], [0, 0, 17.0]], "born_charges_e": [{"site": "Ta", "mean": 4.2}, {"site": "Rh", "mean": -5.71}, {"site": "Sn", "mean": 1.51}]}, "ground_state": {"method": "r²SCAN", "program": "dft", "energy_above_hull_meV_per_atom": 0, "magnetic_order": "none"}, "notes_on_the_results": {"notes": ["Where the gap without exact exchange is narrow or closed, as it is here, HSE06's electronic permittivity can be far off."]}, "run_times": {"this_property": ["HSE06 single point (3 atoms, 4×4×4 k-mesh): 5 s on 16 vCPUs (AMD EPYC).", "HSE06 DFPT permittivity and Born charges with their ground state (3 atoms, 4×4×4 k-mesh, further k-points of its own for the field's response): 38 s on 16 vCPUs (AMD EPYC).", "Together these used 11 vCPU-minutes."]}}